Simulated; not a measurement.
{"formula": "Sc2MnRu5B2", "space_group": "P4/mbm", "property": "Mössbauer parameters", "of": {"nucleus": "99Ru"}, "method": {"name": "r²SCAN", "program": "dft", "known_error": "In our tests its isomer shifts missed 11 measured ones by 0.06 mm/s on average, of a range of 1.9."}, "notes": ["The parameters are for atoms at rest. Velocities are for the γ ray of 89.4 keV. The coupling is eQVzz, for the excited level's tabulated quadrupole moment Q of +231 mb (Stone, IAEA, INDC(NDS)-0833, 2021). A site's number counts its element's sites in the structure's order.", "The hyperfine field rests on the calculated magnetic order, leaves out its orbital and dipolar parts, which can be as large, and isn't given as a value. In our tests on two oxides, with parallel spins, it was 0.9 and 2.9 times the measured one.", "The isomer shift is against Ru metal, from the density at the nucleus by a straight line that is fitted to the measured shifts of 11 sites. Four of those are complex ions, which we calculated in salts of our own choice. We haven't compared this nucleus's calculated couplings with measured ones.", "The gradients are those of the magnetic state, whose order, uneven filling of the orbitals or slight distortion can give a site a gradient or an asymmetry that the structure's symmetry forbids.", "Where the asymmetry is near 1, the signs and Vzz's axis say little.", "The remaining notes are on the crystal's structure and ground state.", "r²SCAN can give a metal moments that are too large, or that the real one lacks, and can choose the wrong order."], "structure": {"cell": {"a": 9.279, "c": 3.021}, "sites": [["Sc", "4g", 0.1744, 0.6744, 0], ["Mn", "2a", 0, 0, 0], ["Ru", "2c", 0, 0.5, 0.5], ["Ru", "8j", 0.0717, 0.2137, 0.5], ["B", "4g", 0.3753, 0.8753, 0]], "relaxed_in": "r²SCAN", "starting_structure": "a calculated one from the Alexandria database"}, "values": {"sites": {"Ru1": {"isomer_shift_mm_per_s": -0.1, "quadrupole_coupling_mm_per_s": -0.66, "Vzz_1e21_V_per_m2": -8.48, "asymmetry": 0.84, "Vzz_axis": "at right angles to c", "contact_hyperfine_field_T": null}, "Ru2": {"isomer_shift_mm_per_s": -0.13, "quadrupole_coupling_mm_per_s": 0.28, "Vzz_1e21_V_per_m2": 3.6, "asymmetry": 0.83, "Vzz_axis": "at right angles to c", "contact_hyperfine_field_T": null}}, "mean_isomer_shift_mm_per_s": -0.13}, "ground_state": {"method": "r²SCAN", "program": "dft", "energy_above_hull_meV_per_atom": 0, "magnetic_order": "ferromagnetic"}, "notes_on_the_results": {"notes": ["At Ru1 the calculation gives a contact hyperfine field of +3.5 T, counted as positive along the crystal's net spin moment.", "At Ru2 the calculation gives a contact hyperfine field of −4.6 T, counted as positive along the crystal's net spin moment.", "By Löwdin's projections, Ru1's d orbitals hold 7.32 electrons, and dxy + dx²−y² − (dxz + dyz)/2 − dz² is +0.25, with z along the axis of Vzz; Ru2's d orbitals hold 7.37 electrons, and dxy + dx²−y² − (dxz + dyz)/2 − dz² is −0.24, with z along the axis of Vzz. These counts move charge from anions to cations, so they compare only between sites with like neighbours, and to about 0.03 electron. A positive imbalance makes Vzz more positive, but uneven p orbitals, which aren't counted, often outweigh it."]}, "run_times": {"this_property": ["r²SCAN single point with electric field gradients, 2 runs (20 atoms, spin-polarised): 52 s (352 k-points) and 80 s (700 k-points) on 16 vCPUs (AMD EPYC).", "r²SCAN single point (20 atoms, 400 k-points, spin-polarised): 63 s on 16 vCPUs (AMD EPYC).", "Together these used 52 vCPU-minutes."]}}